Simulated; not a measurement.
{"formula": "AgCuHgI4", "space_group": "P222", "property": "effective masses", "method": {"name": "r²SCAN+rVV10 without spin–orbit coupling or phonons, as the bare bands' conductivity masses, averaged over each edge's carriers at 300 K", "program": "The DFT code and BoltzTraP2 26.3.1", "known_error": "In our tests against HSE06 with spin–orbit coupling, r²SCAN's mean masses were 8% off for the electrons of 12 semiconductors and 13% off for the holes of nine, which were mostly too light."}, "notes": ["A carrier's mass is the harmonic mean over directions.", "The distance to the next band is the least at one k-point, among the states within 0.1 eV of the edge.", "Spin–orbit coupling on its heavy atoms can change the masses markedly.", "Coordinates of k are in the reciprocal axes of the conventional cell.", "The remaining notes are on the crystal's structure and ground state.", "r²SCAN binds monovalent Cu in halides too weakly against divalent Cu and the metal, by 0.3 to 0.5 eV for each Cu atom in our tests against measurement. So it makes the real CuCl, CuBr and CuI unstable, and halides with less Cu too stable.", "r²SCAN+rVV10 puts Cu's and Ag's filled d levels too high, so such a compound's gap is typically 1 to 2 eV too narrow, and can close.", "With spin–orbit coupling a gap in r²SCAN+rVV10 is usually too narrow, so it needn't be nearer the real one than the gap without."], "caution": "Some of these results are doubtful; see the notes after them.", "structure": {"cell": {"a": 6.19, "b": 6.3, "c": 6.208}, "sites": [["Ag", "1a", 0, 0, 0], ["Cu", "1e", 0.5, 0.5, 0], ["Hg", "1g", 0, 0.5, 0.5], ["I", "4u", 0.283, 0.2467, 0.2503]], "relaxed_in": "r²SCAN+rVV10", "starting_structure": "a calculated one from the Open Quantum Materials Database"}, "values": {"electron_mass_mₑ": 0.29, "electron_masses_by_direction_mₑ": {"along a": 0.27, "along b": 0.29, "along c": 0.29}, "electron_density_of_states_mass_mₑ": 0.37, "effective_density_of_conduction_states_at_300_K_per_cm3": 5.7e+18, "conduction_bottom_at": "zone-boundary point k = (0.5, 0.5, 0.5)", "distance_to_the_next_conduction_band_eV": 2.01, "hole_mass_mₑ": 1.4, "hole_masses_by_direction_mₑ": {"along a": 1.3, "along b": 1.4, "along c": 1.5}, "hole_density_of_states_mass_mₑ": 3.1, "effective_density_of_valence_states_at_300_K_per_cm3": 1.4e+20, "valence_top_at": "Γ", "distance_to_the_next_valence_band_eV": 0.0}, "ground_state": {"method": "r²SCAN+rVV10", "program": "dft", "energy_above_hull_meV_per_atom": 11, "magnetic_order": "none"}, "notes_on_the_results": {"notes": ["Two bands meet at the valence top, to within 5 meV.", "HSE06 puts the conduction bottom at Γ, so the electrons' masses may differ from these."]}, "run_times": {"this_property": ["r²SCAN+rVV10 single point with band energies (7 atoms, 96 k-points, bands at 54 k-points): 38 s on 4 vCPUs (Intel Xeon).", "r²SCAN+rVV10 single point with band energies, 5 runs (7 atoms, 96 k-points): from 11 s (bands at 90 k-points) to 36 s (bands at 320 k-points) on 16 vCPUs (Intel Xeon), summing to 1.8 min.", "BoltzTraP2, band interpolation and Boltzmann transport (7 atoms, 5 bands, 646 irreducible k-points): 28 s on 4 vCPUs (AMD EPYC).", "Together these used 32 vCPU-minutes."]}}